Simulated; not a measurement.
{"formula": "AuAlTe2", "space_group": "Ibam", "property": "Seebeck coefficient against doping and temperature", "of": {"carriers": "electrons"}, "method": {"name": "Boltzmann equation at a constant relaxation time, on HSE06's bands with spin–orbit coupling, as our own script fitted them to its levels and r²SCAN's", "program": "The DFT code and BoltzTraP2 26.3.1", "known_error": "In our only tests with gaps over 1 eV in r²SCAN, on three oxides and TiCoSb, whose gaps reach 2.2 eV, it fell short of all 14 measured coefficients, typically by a third."}, "notes": ["BoltzTraP2 interpolated the bands from 136 k-points that symmetry leaves distinct, and misses further points near the edges by about 2 meV.", "Each mass is that of one parabolic band with as many electrons and the same conductivity or Seebeck coefficient.", "The values without an axis are for grains of all orientations side by side.", "While one sign of carrier conducts, the coefficient depends on how the relaxation time changes with energy, and not on its length. The second set of values has scattering in proportion to the density of states, which in doped crystals missed measurements by more, nearly always falling short, and sometimes had the wrong sign.", "Doping only moves the Fermi level in the static crystal's bands, which is crude at 10²¹ per cm³. Phonon drag and polarons are left out, and whether the crystal can be so doped or so heated isn't calculated.", "The remaining notes are on the crystal's structure and ground state.", "Without spin–orbit coupling, a narrow gap in r²SCAN+rVV10 of a compound of Sb, Te, Hg or Tl can be too wide as well as too narrow."], "caution": "Some of these results are doubtful; see the notes after them.", "structure": {"cell": {"a": 7.119, "b": 9.928, "c": 6.623}, "sites": [["Au", "4c", 0, 0, 0], ["Al", "4b", 0.5, 0, 0.25], ["Te", "8j", 0.2004, 0.3496, 0]], "relaxed_in": "r²SCAN+rVV10", "starting_structure": "a calculated one from the Open Quantum Materials Database"}, "values": {"net_doping_per_cm3": [1e+18, 1e+19, 1e+20, 1e+21], "seebeck_coefficient_microvolt_per_K": {"300 K": [-311, -134, -36, null], "600 K": [-402, -212, -72, null], "900 K": [-459, -266, -110, null]}, "seebeck_coefficient_with_scattering_by_density_of_states_microvolt_per_K": {"300 K": [-261, -95, -13, null], "600 K": [-348, -161, -28, null], "900 K": [-398, -206, -46, null]}, "seebeck_coefficient_by_axis_microvolt_per_K": {"a": {"300 K": [-312, -135, -38, null], "600 K": [-404, -214, -76, null], "900 K": [-463, -270, -117, null]}, "b": {"300 K": [-312, -134, -35, null], "600 K": [-401, -211, -67, null], "900 K": [-455, -261, -98, null]}, "c": {"300 K": [-311, -134, -35, null], "600 K": [-401, -211, -70, null], "900 K": [-458, -265, -109, null]}}, "conductivity_over_relaxation_time_1e18_per_ohm_m_s": {"300 K": [0.12, 1.1, 9.1, null], "600 K": [0.11, 1.1, 8.8, null], "900 K": [0.1, 0.98, 8.3, null]}, "conductivity_over_relaxation_time_by_axis_1e18_per_ohm_m_s": {"a": {"300 K": [0.12, 1.2, 10, null], "600 K": [0.12, 1.1, 9.8, null], "900 K": [0.11, 1.1, 9.4, null]}, "b": {"300 K": [0.078, 0.76, 6.0, null], "600 K": [0.073, 0.71, 5.8, null], "900 K": [0.067, 0.65, 5.3, null]}, "c": {"300 K": [0.15, 1.4, 11, null], "600 K": [0.14, 1.3, 11, null], "900 K": [0.13, 1.2, 10, null]}}, "undoped_seebeck_coefficient_microvolt_per_K": {"900 K": -161}, "undoped_seebeck_coefficient_with_scattering_by_density_of_states_microvolt_per_K": {"900 K": -501}, "undoped_seebeck_coefficient_by_axis_microvolt_per_K": {"a": {"900 K": -603}, "b": {"900 K": -12}, "c": {"900 K": 0}}, "undoped_conductivity_over_relaxation_time_1e18_per_ohm_m_s": {"900 K": 0.00075}, "undoped_conductivity_over_relaxation_time_by_axis_1e18_per_ohm_m_s": {"a": {"900 K": 0.00059}, "b": {"900 K": 0.00057}, "c": {"900 K": 0.0011}}, "undoped_carriers_of_each_sign_per_cm3": {"900 K": 4500000000000000.0}, "fermi_level_above_the_conduction_band_bottom_eV": {"300 K": [-0.02, 0.06, 0.28, null], "600 K": [-0.11, 0.02, 0.27, null], "900 K": [-0.22, -0.03, 0.25, null]}, "conductivity_mass_in_electron_masses": {"300 K": [0.24, 0.25, 0.31, null], "600 K": [0.26, 0.27, 0.32, null], "900 K": [0.28, 0.29, 0.34, null]}, "seebeck_mass_in_electron_masses": {"300 K": [0.24, 0.24, 0.26, null], "600 K": [0.25, 0.25, 0.27, null], "900 K": [0.26, 0.26, 0.29, null]}, "highest_power_factor_over_relaxation_time_1e10_W_per_m_K2_s": {"300 K": 2.0, "600 K": 5.5, "900 K": 14}, "doping_at_that_power_factor_per_cm3": {"300 K": 1e+19, "600 K": 3e+19, "900 K": 4e+20}, "seebeck_coefficient_at_that_power_factor_microvolt_per_K": {"300 K": -137, "600 K": -138, "900 K": -81}, "with_a_coefficient_of_at_least_100_microvolt_per_K": {"highest_power_factor_over_relaxation_time_1e10_W_per_m_K2_s": {"900 K": 10}, "doping_at_that_power_factor_per_cm3": {"900 K": 1e+20}, "seebeck_coefficient_at_that_power_factor_microvolt_per_K": {"900 K": -100}}, "gap_of_these_bands_eV": 1.36}, "ground_state": {"method": "r²SCAN+rVV10", "program": "dft", "energy_above_hull_meV_per_atom": 7, "magnetic_order": "none"}, "notes_on_the_results": {"notes": ["The bands are r²SCAN's, corrected by a fit to HSE06's own levels at 40 k-points. Near the edges the fit misses a point that is left out of it by about 5 meV, on average.", "The bands have a gap of 1.36 eV, against a gap of 1.03 eV in r²SCAN with spin–orbit coupling.", "Within 0.3 eV of their bottom, the conduction bands have minima at the zone-boundary point k = (0, 1, 0) (one valley). Here k is in the reciprocal axes of the conventional cell. Valleys with a barrier of under 15 meV between them count as one.", "The undoped values hang on the gap, and the coefficient above all on the assumption that electrons and holes have the same relaxation time. At 900 K they hold only for a perfect crystal, since a real one's defects can outnumber so few carriers. At 300 and 600 K the gap is too wide for the sums to give them.", "A null Seebeck coefficient at one doping is where the Fermi level would lie over 0.5 eV beyond the gap, which wasn't calculated.", "The highest power factor is sought among the dopings of 10¹⁷ to 10²¹ per cm³ that give the coefficient the carriers' own sign, and leave the Fermi level within 0.5 eV of the gap. At 900 K it is still rising at one of those limits. At 900 K its coefficient is under 100 μV/K in size, so the carriers' own conduction of heat would leave a poor thermoelectric.", "The remaining notes are on the crystal's structure and ground state.", "Learned potentials relaxed some other structures of this formula and put them higher, and DFT didn't calculate them, so one may still be lower."]}, "run_times": {"this_property": ["r²SCAN single point, 2 runs (8 atoms): 8 s (48 k-points) and 13 s (192 k-points) on 4 vCPUs (AMD EPYC).", "r²SCAN single point with band energies, 2 runs (8 atoms, 48 k-points): 8 s (bands at 4 k-points) and 14 s (bands at 70 k-points) on 4 vCPUs (AMD EPYC).", "r²SCAN+SOC single point with band energies, 4 runs (8 atoms, 48 k-points): from 10 s (bands at 9 k-points) to 22 s (bands at 70 k-points) on 16 vCPUs (AMD EPYC), summing to 70 s.", "r²SCAN+SOC single point with band energies, 2 runs (8 atoms, 48 k-points): 17 s (bands at 5 k-points) and 22 s (bands at 6 k-points) on 4 vCPUs (AMD EPYC).", "Gaussian-process model of a hybrid's correction to the bands, 3 runs: 1 to 2 s each on 4 vCPUs (AMD EPYC), summing to 4 s.", "HSE06+SOC single point with band energies, 2 runs (8 atoms, 16 k-points, light settings): 1.7 min (bands at 15 k-points) and 1.9 min (bands at 19 k-points) on 16 vCPUs (AMD EPYC).", "BoltzTraP2, band interpolation and Boltzmann transport (8 atoms, 5 bands, 136 irreducible k-points): 10 s on 4 vCPUs (AMD EPYC).", "BoltzTraP2, band interpolation and search for valleys (8 atoms, 5 bands, 136 irreducible k-points): 7 s on 4 vCPUs (AMD EPYC).", "Together these used 82 vCPU-minutes."]}}